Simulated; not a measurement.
{"formula": "SrPtIrO6", "space_group": "P312", "property": "piezoelectric response", "method": {"name": "r²SCAN, from the Berry phases and stresses of strained cells, the Born charges and the vibrations at Γ, at 0 K, with those charges from Berry phases, and with the electronic permittivity in HSE06, in its magnetic order", "program": "dft", "known_error": "In our tests of r²SCAN on three crystals like wurtzite, d₃₃ was 2 to 20% from the measured one, and a soft crystal's coefficients, or those whose electrons' and atoms' parts largely cancel, can be much further off; none of those tests was on a magnet."}, "notes": ["Perturbation theory here doesn't take r²SCAN with spin, so the electronic permittivity, on which k² and g rest in part, is HSE06's. In our tests HSE06's electronic permittivity was 5% below the measured one in MnO, and 7 to 25% below PBEsol+U's in four oxides.", "The coefficients are the independent ones of one domain, in Voigt's notation, with x along a and y in the plane of a and b. e is for a held strain, and d for a free crystal. Both change sign in the inverted crystal.", "The values leave out spin–orbit coupling.", "The remaining notes are on the crystal's structure and ground state.", "The magnetic orders were compared without spin–orbit coupling, which is strong on Ir, and can change which is lowest.", "r²SCAN can choose the wrong magnetic order, or give one to a crystal that really has none."], "caution": "The crystal's structure or ground state is in some doubt; see the notes after the results.", "values": {"largest_longitudinal_e_C_per_m2": 0.18, "largest_longitudinal_d_pC_per_N": 2.6, "largest_shear_d_pC_per_N": 5.9, "size_of_hydrostatic_d_pC_per_N": 0.0, "largest_longitudinal_g_mV_m_per_N": 20.0, "largest_thickness_coupling_k2_percent": 0.1, "largest_shear_thickness_coupling_k2_percent": 0.9, "largest_clamped_film_e31f_C_per_m2": 0.34, "largest_harvesting_figure_GPa": 0.91, "e_C_per_m2": {"e14": -0.12, "e22": -0.18}, "d_pC_per_N": {"d14": -4.3, "d22": -2.6}, "elastic_constants_GPa": {"C11": 205, "C12": 116, "C13": 70.0, "C33": 104, "C44": 42.3, "C15": -11.7}}, "structure": {"cell": {"a": 5.242, "c": 5.329}, "sites": [["Sr", "1a", 0, 0, 0], ["Pt", "1d", "1/3", "2/3", 0.5], ["Ir", "1f", "2/3", "1/3", 0.5], ["O", "6l", 0.3734, 0.0083, 0.6988]], "relaxed_in": "r²SCAN", "starting_structure": "a calculated one from the Alexandria database"}, "ground_state": {"method": "r²SCAN", "program": "dft", "energy_above_hull_meV_per_atom": 0, "magnetic_order": "antiferromagnetic"}, "notes_on_the_results": {"notes": ["The longitudinal e is largest in size along the lattice's [1 −1 0], at −0.18 C/m². Of that, +0.24 comes from the electrons with the atoms held, and −0.42 from the atoms' shifts, to which the vibration at 526 cm⁻¹ (89% O, by kinetic energy) gives −0.34.", "A plate's most nearly longitudinal thickness vibration has a coupling k² of up to 0.1%, with the plate's normal along the lattice's [1 −1 0]. Along it, the static permittivity with the cell held is 14.4, and the stiffness against stretching is 205 GPa. A shear thickness vibration's k² is up to 0.9%, with the normal along (x, y, z) = (−0.89, 0.00, 0.45). Its motion is along (x, y, z) = (0.00, 1.00, 0.00), with an e of 0.19 C/m² in size and a stiffness at zero field of 34.5 GPa. The static permittivity along that normal is 13.5.", "In a film that its substrate holds in the plane, the transverse coefficient e₃₁,f, which is the charge on its faces for a stretch in the plane, is up to 0.34 C/m² in size, with the film's normal along the lattice's [1 −1 0]. With that normal, e₃₁,f is +0.34 C/m² for a stretch along (x, y, z) = (0.45, 0.78, −0.42), against 0.00 for one across that. Of the +0.34, −0.70 comes from the electrons with the atoms held, and +1.04 from the atoms' shifts, to which the vibration at 526 cm⁻¹ (89% O, by kinetic energy) gives +0.86. The harvesting figure e₃₁,f²/ε is up to 0.91 GPa, with the normal along the lattice's [1 −1 0], where the film's relative permittivity is 14.4.", "In size, the largest longitudinal d is 2.6 pC/N, along the lattice's [1 −1 0]. The largest voltage coefficient g of a plate with electrodes on its faces, which is d over the free crystal's permittivity, both along its normal, is 20.0 mV m/N, along the lattice's [1 −1 0]. The largest shear coefficient of any cut is 5.9 pC/N in size, with the field along (x, y, z) = (−0.94, 0.00, 0.34), and the shear in a plane that contains the field. The crystal isn't polar, so an equal pressure on all sides gives no polarisation.", "For comparison, the crystal was relaxed again and calculated wholly in PBEsol, with a U of 2.5 eV on Ir. Its volume there is 1.3% smaller. Its gap on the k-mesh is then 0.28 eV. That gives a largest longitudinal e of 0.20 C/m² and d of 2.8 pC/N. That relaxation, and any run in PBEsol with phonons or Berry phases, count in this record's times, but not in its values.", "The remaining notes are on the crystal's structure and ground state.", "Without a U, the gap in r²SCAN of a compound with moments on an open d shell can be several times too narrow."]}, "run_times": {"this_property": ["r²SCAN finite-difference Γ-point phonons with their ground state (18 atoms, 196 k-points, spin-polarised): 12 min on 16 vCPUs (Intel Xeon).", "r²SCAN single point with Berry-phase polarisation, 15 runs (18 atoms, spin-polarised): from 21 s (196 k-points) to 71 s (405 k-points) on 16 vCPUs, summing to 12 min.", "HSE06 single point (18 atoms, 48 k-points, spin-polarised): 68 s on 16 vCPUs (Intel Xeon).", "HSE06 DFPT permittivity and Born charges with their ground state (18 atoms, 48 k-points, further k-points of its own for the field's response, spin-polarised): 5.5 min on 32 vCPUs (Intel Xeon).", "PBEsol+U single point, 10 runs (18 atoms, spin-polarised): from 8 s (32 k-points, light settings) to 27 s (192 k-points) on 4 vCPUs (AMD EPYC), summing to 2.7 min.", "PBEsol+U search for the lowest filling of the orbitals, 2 runs (18 atoms, 12 k-points, spin-polarised, light settings): 5 to 6 s each on 4 vCPUs (AMD EPYC).", "PBEsol+U relaxation (18 atoms, 75 k-points, spin-polarised, 5 steps): 10 s on 16 vCPUs (AMD EPYC).", "PBEsol+U single point with band energies, 2 runs (18 atoms, 196 k-points, spin-polarised): 17 s (bands at 28 k-points) and 25 s (bands at 70 k-points) on 16 vCPUs (AMD EPYC).", "PBEsol+U DFPT Γ-point phonons, permittivity and Born charges with their ground state (18 atoms, 196 k-points, further k-points of its own for the field's response, spin-polarised): 4.6 min on 16 vCPUs (AMD EPYC).", "PBEsol+U single point with Berry-phase polarisation, 5 runs (18 atoms, 405 k-points, spin-polarised): 16 to 33 s each on 16 vCPUs, summing to 1.9 min.", "Together these used 12 vCPU-hours."]}}